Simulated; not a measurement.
{"formula": "Ba2S3", "space_group": "I4_1md", "property": "second-order optical susceptibility", "method": {"name": "r²SCAN perturbation theory to third order, for the electrons at low frequency with the ions held, on the structure from r²SCAN+rVV10", "program": "The DFT code, with our own scripts for the figures over directions", "known_error": "In our tests on 17 crystals with gaps over 1.5 eV in r²SCAN, a main entry was typically 15% from the one measured with infrared light and at worst 3 times it, in NaNO₂, and small entries were far rougher."}, "notes": ["The response has local fields but no excitons, and keeps r²SCAN's own gap, which is about 1.8 eV on its k-mesh, though a mesh can miss the band edges.", "d is half of χ⁽²⁾, in Voigt's notation with x, y and z along a, b and c. Symmetry, and Kleinman's at low frequency, gives the entries that aren't listed, and all change sign in the inverted crystal.", "A powder's d is Kurtz and Perry's root mean square over orientations, which ignores phase matching. The largest d is a size, without its sign.", "Miller's ratio is the powder's d over the cube of the mean linear susceptibility.", "The remaining notes are on the crystal's structure and ground state.", "The gap in r²SCAN+rVV10 is typically 20 to 30% too narrow, by our tests."], "values": {"powder_d_pm_per_V": 10.4, "largest_d_with_pump_and_harmonic_polarised_alike_pm_per_V": 22.4, "light_polarised_for_that_d": "along c", "d_pm_per_V": {"d33": 22.4, "d31": 2.19}, "refractive_indices_for_light_polarised": {"across c": 2.232, "along c": 2.174}, "miller_ratio_pm_per_V": 0.176}, "structure": {"cell": {"a": 5.949, "c": 16.089}, "sites": [["Ba", "4a", 0, 0, 0], ["Ba", "4a", 0, 0, 0.4003], ["S", "4a", 0, 0, 0.1978], ["S", "8b", 0, 0.3227, 0.8376]], "relaxed_in": "r²SCAN+rVV10", "starting_structure": "a calculated one from the Materials Project"}, "ground_state": {"method": "r²SCAN+rVV10", "program": "dft", "energy_above_hull_meV_per_atom": 39, "magnetic_order": "none"}, "run_times": {"this_property": ["r²SCAN DFPT Raman tensors and χ⁽²⁾ with their ground state (10 atoms, 4×4×4 k-mesh, 6×6×6 k-mesh for the density and further k-points of its own for the field's response): 87 s on 16 vCPUs (AMD EPYC)."]}}